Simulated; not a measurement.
{"formula": "InAl3Sb4", "space_group": "P-43m", "property": "spin–orbit splittings at the band edges", "method": {"name": "r²SCAN with spin–orbit coupling", "program": "dft", "known_error": "In our tests on 11 semiconductors with no atom heavier than tellurium, r²SCAN's split-off energies were typically 5% under the measured ones (in Carrier and Wei, arXiv:cond-mat/0403409), while its gaps are usually too narrow, and its spin splittings have had only one test against measurement (Sakano et al., arXiv:1205.3005)."}, "notes": ["The bands, and so the gap, were made self-consistent with spin–orbit coupling, with no atom moved.", "The remaining notes are on the crystal's structure and ground state.", "Without spin–orbit coupling, a narrow gap in r²SCAN+rVV10 of a compound of Sb, Te, Hg or Tl can be too wide as well as too narrow.", "With spin–orbit coupling a gap in r²SCAN+rVV10 is usually too narrow, so it needn't be nearer the real one than the gap without."], "values": {"r²SCAN_gap_without_the_coupling_eV": 1.21, "r²SCAN_gap_with_the_coupling_eV": 1.0, "valence_top_at": "Γ", "conduction_bottom_at": "Γ", "valence_split_off_energy_eV": 0.68, "valence_spin_splitting_meV": 0, "conduction_spin_splitting_meV": 0, "conduction_spin_splitting_coefficient_α_eV_Å": "under 0.05"}, "structure": {"cell": {"a": 6.245}, "sites": [["In", "1a", 0, 0, 0], ["Al", "3c", 0, 0.5, 0.5], ["Sb", "4e", 0.2582, 0.2582, 0.2582]], "relaxed_in": "r²SCAN+rVV10", "starting_structure": "an ordered model of a disordered alloy, made by putting other elements into a structure from the Materials Project or the Crystallography Open Database and relaxing it with the learned potential PET-OMat"}, "ground_state": {"method": "r²SCAN+rVV10", "program": "dft", "energy_above_hull_meV_per_atom": 6, "magnetic_order": "none"}, "notes_on_the_results": {"notes": ["Without the coupling, the valence edge at Γ is a threefold level. With it, the edge there is fourfold, counting spins, and a twofold level lies 675 meV lower, which is the split-off energy.", "Without the coupling, the conduction edge isn't a threefold level that lies clear of the other bands, so it gets no split-off energy.", "Spins at the valence edge: the band's two branches lie within 1 meV of each other. At Γ the level is fourfold, or nearly, so no one linear coefficient describes it.", "Spins at the conduction edge: the band's two branches lie within 1 meV of each other. Near Γ they have no splitting that is linear in k, or one with a coefficient under 0.05 eV Å."]}, "run_times": {"this_property": ["r²SCAN single point, 2 runs (8 atoms): 6 s (54 k-points) and 9 s (256 k-points) on 4 vCPUs (AMD EPYC).", "r²SCAN single point with band energies, 2 runs (8 atoms, 54 k-points): 7 s (bands at 19 k-points) and 7 s (bands at 2 k-points) on 4 vCPUs (AMD EPYC).", "r²SCAN+SOC single point with band energies (8 atoms, 54 k-points, with a search for the band edges over many further k-points): 19 s on 16 vCPUs (AMD EPYC).", "Together these used 7.0 vCPU-minutes."]}}